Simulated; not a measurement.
{"formula": "PrNi", "space_group": "Cmcm", "property": "relaxed structure and ground state", "method": {"name": "optB88-vdW", "program": "VASP 6.6.1", "in_general": "The crystal is relaxed with density functional theory in VASP, a plane-wave PAW code, using optB88-vdW, a nonlocal van der Waals functional, with spin. DFT starts from a learned potential's guess (PET-MAD or PET-OMat) where that lies near the starting structure, and from the starting structure too where the guess goes far. A few collinear magnetic orders are tried wherever a moment survives, and the relaxation keeps the starting symmetry unless such an order lowers it. All this is at 0 K, for perfectly ordered crystals, without zero-point energy, spin–orbit coupling or a Hubbard U. VASP gives the energies, forces and stresses, and our own optimiser moves the atoms and the cell, with the stress corrected for the finite cutoff.", "caveats": ["Holding 4f in the core can leave false steps in formation energy against La and Lu, which keep it in the valence. We haven't measured them in optB88-vdW. A frozen 4f shell overstates the lanthanides' contraction. In our r²SCAN tests against measured cells, insulators' volumes were typically 2% too large with Pr or Nd and 1 to 2% too small with Dy to Tm, against 0.5% too large with Y, La or Lu.", "Our PAW files hold the 4f electrons of Pr in the core, as those of a trivalent ion, so its 4f moments and levels are left out unless a method treats that shell by name."]}, "notes": ["Pr is calculated as trivalent, with its 4f electrons held in the core, so their moment and levels are left out.", "Holding 4f in the core can leave false steps in formation energy against La and Lu, which keep it in the valence. We haven't measured them in optB88-vdW. A frozen 4f shell overstates the lanthanides' contraction. In our r²SCAN tests against measured cells, insulators' volumes were typically 2% too large with Pr or Nd and 1 to 2% too small with Dy to Tm, against 0.5% too large with Y, La or Lu."], "values": {"volume_Å3_per_atom": 22.2, "density_g_per_cm3": 7.46, "formation_energy_eV_per_atom": -0.363, "band_gap_eV": 0.0, "magnetic_order_without_4f_moments": "none"}, "structure": {"cell": {"a": 3.849, "b": 10.611, "c": 4.349}, "sites": [["Pr", "4c", 0, 0.1374, 0.25], ["Ni", "4c", 0, 0.4258, 0.25]], "relaxed_in": "optB88-vdW", "starting_structure": "a measured one from the Crystallography Open Database", "before_relaxation": {"space_group": "Cmcm", "cell": {"a": 3.831, "b": 10.543, "c": 4.369}, "sites": [["Pr", "4c", 0, 0.1382, 0.25], ["Ni", "4c", 0, 0.4276, 0.25]]}}, "measured": ["Measured at an unlisted temperature: a = 3.831 Å, b = 10.543 Å and c = 4.369 Å (Physical Review B 68, 134452, 2003; COD 1534001). The relaxed volume is 0.7% larger. In the measured cell, the relaxed fractional coordinates put every atom within 0.02 Å of its measured place."], "notes_on_the_results": {"notes": ["Relaxed PrNi: space group Cmcm, 4 atoms in the primitive cell, 22.20 Å³ per atom, 7.46 g/cm³", "Neighbours: Pr has 7 Ni (2 at 2.96, 4 at 2.98 and 1 at 3.06 Å) and 8 Pr (2 at 3.64, 4 at 3.76 and 2 at 3.85 Å). Ni has 2 Ni at 2.68 Å (108° apart) and 7 Pr (2 at 2.96, 4 at 2.98 and 1 at 3.06 Å).", "Formation energy: −0.363 eV per atom, from double hcp Pr (space group P6_3/mmc) and ferromagnetic fcc Ni (space group Fm-3m).", "Magnetism: no moments. No lower state came from starting with parallel or opposed spins. Pr's 4f moment is left out, since its 4f electrons are held in the core.", "Band gap (optB88-vdW): none, so it is a metal. The density of states at the Fermi level, averaged over about 0.1 eV, is 0.78 per eV per atom."]}, "run_times": {"this_calculation": ["VASP, optB88-vdW single point, 11 runs (light settings): from 34 s (4 atoms, 75 k-points, spin-polarised) to 11 min (8 atoms, 144 k-points, spin-polarised) on 16 vCPUs, summing to 27 min.", "The learned potential PET-OMat, finite-difference Hessian to precondition DFT's relaxation, 2 runs (4 atoms): 10 s each on 4 vCPUs (AMD EPYC).", "VASP, optB88-vdW relaxation, 2 runs (4 atoms): 4.2 min (216 k-points, 7 steps) and 8.3 min (1,200 k-points, 5 steps) on 16 vCPUs (AMD EPYC).", "VASP, optB88-vdW single point with band energies (4 atoms, 480 k-points, bands at 238 k-points): 2.0 min on 16 vCPUs (Intel Xeon).", "Together these used 11 vCPU-hours."]}}